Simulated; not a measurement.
{"formula": "C5H5CuN6O", "space_group": "P2_1/c", "property": "orbital make-up of the electronic states", "method": {"name": "r²SCAN+rVV10, with Löwdin's projections of the states", "program": "our DFT code", "known_error": "In our tests on 61 crystals, our DFT code and VASP agreed within 0.05 eV on a centre and 1 point on a share nine times in ten, but another choice of orbitals often changes a share by 10 to 60% of itself, and typically moves a centre by 0.1 eV, or by 0.3 for an early metal's d and 0.7 for a metal's p."}, "notes": ["Our DFT code projects the states on free atoms' orbitals, made orthogonal by Löwdin's method, and our own script averages over energy, so counts and shares are approximate.", "A shell's centre is the mean energy of the middle 80% of its filled states, over all its element's atoms, and its marks are the means around their 10% and 90% points. Its count includes its share of the bonds, so a formally empty shell has one too.", "Energies are from the valence-band top, and states are counted down to −12 eV. A shell may have gaps between its marks, so its centre is a mean and needn't be a level. Weight in a distant band can pull a mark far out, and the centre too.", "The shares of the highest filled and the lowest empty state are means over any states that are degenerate with them. Those within 0.3 eV can differ, since a flatter band nearby can outweigh that state.", "The rest of the states lies in shells that aren't named, such as most elements' outer s, or in no orbital, as between the atoms. Most metals' empty p shells aren't projected on, so their neighbours' counts and shares take in part of that weight.", "The remaining notes are on the crystal's structure and ground state.", "r²SCAN makes azides too stable beside N₂. So an azide can seem stable though the real one would release energy by giving off N₂.", "r²SCAN+rVV10 puts Cu's and Ag's filled d levels too high, so such a compound's gap is typically 0.6 to 1.1 eV too narrow, and can close."], "caution": "Some of these results are doubtful; see the notes after them.", "values": {"filled_shells": {"Cu 3d": {"electrons_per_atom": 9.6, "centre_eV": -1.62, "lower_mark_eV": -4.0, "upper_mark_eV": -0.7}, "C 2p": {"electrons_per_atom": 2.2, "centre_eV": -7.24, "lower_mark_eV": -10.4, "upper_mark_eV": -3.5}, "O 2p": {"electrons_per_atom": 4.6, "centre_eV": -5.01, "lower_mark_eV": -8.6, "upper_mark_eV": -2.9}, "N 2p": {"electrons_per_atom": 3.4, "centre_eV": -6.52, "lower_mark_eV": -10.1, "upper_mark_eV": -2.4}, "H 1s": {"electrons_per_atom": 0.5, "centre_eV": -8.42, "lower_mark_eV": -10.8, "upper_mark_eV": -5.6}}, "shares_within_0.3_eV_of_the_valence_band_top_percent": {"Cu 3d": 58, "N 2p": 36, "C 2p": 2, "the rest": 4}, "shares_within_0.3_eV_of_the_conduction_band_bottom_percent": {"N 2p": 45, "C 2p": 40, "O 2p": 6, "Cu 3d": 4, "the rest": 4}, "shares_of_the_highest_filled_state_percent": {"Cu 3d": 55, "N 2p": 37, "C 2p": 3, "the rest": 4}, "shares_of_the_lowest_empty_state_percent": {"C 2p": 47, "N 2p": 36, "O 2p": 8, "Cu 3d": 3, "the rest": 5}}, "structure": {"cell": {"a": 5.403, "b": 5.385, "c": 24.987, "beta": 98.64}, "sites": [["Cu", "4e", 0.0694, 0.1943, 0.2106], ["C", "4e", 0.0097, 0.7316, 0.6419], ["C", "4e", 0.0965, 0.1063, 0.3982], ["C", "4e", 0.3187, 0.5343, 0.3799], ["C", "4e", 0.3301, 0.5671, 0.5472], ["C", "4e", 0.4245, 0.1313, 0.9194], ["O", "4e", 0.2273, 0.1337, 0.0545], ["N", "4e", 0.0986, 0.0145, 0.849], ["N", "4e", 0.1887, 0.5773, 0.7666], ["N", "4e", 0.2353, 0.7355, 0.5109], ["N", "4e", 0.3137, 0.155, 0.4294], ["N", "4e", 0.3769, 0.1289, 0.7067], ["N", "4e", 0.4079, 0.609, 0.7795], ["H", "4e", -0.0004, 0.5644, 0.9054], ["H", "4e", 0.0663, 0.7021, 0.4872], ["H", "4e", 0.1846, 0.7235, 0.1672], ["H", "4e", 0.3281, 0.6048, 0.0063], ["H", "4e", 0.4118, 0.7077, 0.374]], "relaxed_in": "r²SCAN+rVV10", "starting_structure": "a measured one from the Crystallography Open Database"}, "ground_state": {"method": "r²SCAN+rVV10", "program": "our DFT code", "energy_above_hull_meV_per_atom": 271, "magnetic_order": "none"}, "notes_on_the_results": {"notes": ["What a shell has below the lowest energy that is counted, as in the 2s bands of N, O and F, is left out, so its count can be short. That limit may run through a band here, so the marks and centres of C 2p, N 2p and H 1s may depend on it.", "The remaining notes are on the crystal's structure and ground state.", "Its volume ends 8% smaller than in the measured structure from which it began. The calculation leaves out thermal and zero-point expansion."]}, "run_times": {"this_property": ["Our DFT code, r²SCAN+rVV10 single point with density of states (72 atoms, 108 k-points, 363-point k-mesh for the density of states): 4.0 min on 16 vCPUs (AMD EPYC)."]}}